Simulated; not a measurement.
{"formula": "SrNi(SO4)2", "space_group": "R-3", "property": "relaxed structure and formation energy", "method": {"name": "r²SCAN+U (U = 2.4 eV on Ni)", "program": "dft", "known_error": "On oxides and halides with a U in our tests, it missed measured formation enthalpies by 0.03 eV per atom and volumes by 1% on average. Its competing phases and elements may have used any of our builds. Put on one zero, their energies agreed within 0.13 meV per atom in nine of ten, but about one magnetic run in fifty ended in another state."}, "notes": ["A learned potential took the relaxation's first steps, and DFT finished it. No distortion of lower symmetry was looked for, except any that an order of spins or orbitals brings, so the crystal may be unstable against one.", "The hull is built from a list of measured and predicted phases of these elements, in the same method. Most of those were relaxed by a learned potential and then loosely by DFT, which in a few left the potential's cell as it was.", "The energies of the metals with a U, and of O₂, F₂ and Cl₂, each have a shift that is fitted to measured formation enthalpies.", "A label such as O1 counts that element's sites, in the structure's order.", "Our list of phases has no other structure of this formula, so none was compared.", "In our tests on oxides of divalent Mn or Ni, the gap in r²SCAN with a U was mostly too narrow, by up to 1.8 eV.", "r²SCAN+U can choose the wrong magnetic order, or give one to a crystal that really has none."], "caution": "Some of these results are doubtful; see the notes after them.", "values": {"formation_energy_eV_per_atom": -1.999, "energy_above_hull_meV_per_atom": 23, "band_gap_eV": 4.51, "gap_is_direct": false, "least_direct_gap_eV": 4.78, "density_g_per_cm3": 4.04, "volume_Å3_per_atom": 11.6, "magnetic_order": "ferromagnetic", "kind_of_order_is_decided_in_this_method": false, "net_moment_μB_per_formula_unit": 2.0, "dimensions_of_bonding": 3, "is_polar": false, "nearest_neighbours_Å": {"S–O": 1.48, "Ni–O": 2.07, "Sr–O": 2.78}, "neighbours": {"Sr": "12 O (6 at 2.78 and 6 at 2.87 Å) [distorted SrO₁₂ cuboctahedron]", "Ni": "6 O at 2.07 Å [NiO₆ octahedron]", "S": "4 O (3 at 1.48 and 1 at 1.49 Å)", "O1": "1 S at 1.49 Å and 3 Sr at 2.78 Å", "O2": "1 S at 1.48 Å, 1 Ni at 2.07 Å (S–O–Ni 130°) and 1 Sr at 2.87 Å"}, "lowest_mixture_of_other_formulas": [{"formula": "NiSO4", "space_group": "Cmcm", "share_of_atoms": 0.5, "formation_energy_eV_per_atom": -1.521, "structure_is_from": "the Materials Project"}, {"formula": "SrSO4", "space_group": "P2_1/c", "share_of_atoms": 0.5, "formation_energy_eV_per_atom": -2.523, "structure_is_by_analogy": true}], "energy_above_that_mixture_meV_per_atom": 23}, "structure": {"cell": {"a": 4.764, "c": 21.249}, "sites": [["Sr", "3a", 0, 0, 0], ["Ni", "3b", 0, 0, 0.5], ["S", "6c", 0, 0, 0.2459], ["O", "6c", 0, 0, 0.3158], ["O", "18f", 0.0083, 0.3002, 0.225]], "relaxed_in": "r²SCAN+U (U = 2.4 eV on Ni)", "before_relaxation": {"source": "a calculated one from the Alexandria database", "space_group": "R-3", "cell": {"a": 4.812, "c": 21.735}, "sites": [["Sr", "3a", 0, 0, 0], ["Ni", "3b", 0, 0, 0.5], ["S", "6c", 0, 0, 0.2453], ["O", "6c", 0, 0, 0.3142], ["O", "18f", 0.0114, 0.3007, 0.2247]]}}, "notes_on_the_results": {"notes": ["The lowest orders that were compared lie within 1 meV per magnetic atom of each other, so in this method the crystal would order only below about 10 K, if at all, unless other pairs of spins couple more strongly.", "Through its 12 O, Sr shares edges with 6 Sr and 6 S, and corners with 6 Ni. Through its 6 O, Ni shares corners with 6 Sr and 6 S. Through its 4 O, S shares edges with 3 Sr, and corners with 3 Ni.", "The formation energy is relative to fcc Sr (ferromagnetic in r²SCAN, unlike the real metal; the moments lower that metal by about 8 meV per Sr atom), Ni's fitted energy, orthorhombic S₈ and O₂'s fitted energy.", "The SrSO₄ in the mixture lies 2 meV per atom below a measured form, which is in space group Pnma (COD 9004483).", "The magnetic order is undecided, since the lowest states are too close to rank with confidence.", "Occupations of the d shells' natural orbitals, out of 1 for each spin, with U = 2.4 eV on Ni: Ni, majority 1.00 × 3, 0.99 × 2 and minority 1.00 × 3, 0.11 × 2.", "The band gap runs from the top of the valence bands at the zone-boundary point k = (0.5, 0, 0.5) in the majority spin to the bottom of the conduction bands at Γ in the other. The least direct gap within one spin lies at the zone-boundary point k = (0, 0.5, 1). Here k is in the reciprocal axes of the conventional cell."]}, "run_times": {"relaxation_and_ground_state": ["The learned potential PET-OMat, first guess at the structure, which DFT may not use (12 atoms): 9 s on 4 vCPUs (AMD EPYC).", "r²SCAN+U single point, 7 runs: from 7 s (12 atoms, 81 k-points, light settings) to 14 s (12 atoms, 81 k-points, spin-polarised) on 4 vCPUs (AMD EPYC), summing to 73 s.", "r²SCAN+U single point, 5 runs (spin-polarised): from 8 s (12 atoms, 338 k-points) to 11 s (12 atoms, 320 k-points) on 16 vCPUs (AMD EPYC), summing to 48 s.", "r²SCAN+U relaxation (12 atoms, 81 k-points, spin-polarised, 6 steps): 7 s on 16 vCPUs (AMD EPYC).", "r²SCAN+U single point with band energies, 2 runs (12 atoms, 338 k-points, spin-polarised): 12 s (bands at 23 k-points) and 14 s (bands at 70 k-points) on 16 vCPUs (AMD EPYC).", "Together these used 27 vCPU-minutes."]}}